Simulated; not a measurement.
{"formula": "Bi2GeTe4", "space_group": "R-3m", "property": "band gap", "method": {"name": "HSE06, without phonons or spin–orbit coupling, but for the values that name the coupling", "program": "dft", "known_error": "In our tests on 56 compounds of Tl, Pb or Bi, HSE06 without spin–orbit coupling missed the measured gap by 0.5 eV on average, and was usually too wide."}, "notes": ["HSE06's band edges were sought on its k-mesh, at points where the ground state's bands lie at or near their edges, and where its own levels pointed to a narrower gap. So a place that symmetry doesn't fix is usually taken from those bands, and is only rough.", "The change that spin–orbit coupling makes to the gap is from HSE06 made self-consistent with it.", "In our tests on 16 gaps under 4 eV, HSE06 with the coupling was 0.2 eV narrower than measured on average, and it can be 1 eV narrower in an ionic crystal.", "Coordinates of k are in the reciprocal axes of the conventional cell."], "caution": "Some of these results are doubtful; see the notes after them.", "values": {"band_gap_eV": 1.0, "gap_type": "indirect, but nearly direct", "valence_top_at": "zone-boundary point k = (0, 0, 1.5)", "conduction_bottom_at": "near k = (0, 0.07, 0.37)", "least_direct_gap_eV": 1.03, "least_direct_gap_at": "zone-boundary point k = (0, 0, 1.5)", "band_gap_with_spin_orbit_eV": 0.0}, "measured": ["Measured: band gap 0.18 eV.", "Measured: band gap 0.23 eV.", "Measured: band gap 0.19 eV (trigonal).", "Measured: optical gap 0.23 eV (298 K)."], "structure": {"cell": {"a": 4.335, "c": 41.924}, "sites": [["Bi", "6c", 0, 0, 0.4225], ["Ge", "3a", 0, 0, 0], ["Te", "6c", 0, 0, 0.1308], ["Te", "6c", 0, 0, 0.294]], "relaxed_in": "r²SCAN+rVV10", "starting_structure": "a calculated one from the Materials Project"}, "ground_state": {"method": "r²SCAN+rVV10", "program": "dft", "energy_above_hull_meV_per_atom": 22, "band_gap_eV": 0.79, "band_gap_with_spin_orbit_eV": 0.0, "magnetic_order": "none"}, "notes_on_the_results": {"notes": ["At their nearest, the two edges' k-points lie 0.20 Å⁻¹ apart.", "With the coupling, any gap is under 0.05 eV."]}, "run_times": {"this_property": ["HSE06 single point with band energies (7 atoms, 100 k-points, bands at 9 k-points): 42 min on 16 vCPUs (Intel Xeon).", "HSE06+SOC single point with band energies (7 atoms, 100 k-points, bands at 2 k-points): 66 min on 32 vCPUs (AMD EPYC).", "Together these used 47 vCPU-hours."]}}